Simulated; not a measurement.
{"formula": "Ag2Cr2TiSe6", "space_group": "P-31m", "property": "magnetic ground state among collinear orders", "method": {"name": "r²SCAN", "program": "dft", "known_error": "On insulators without a U in our tests, it told rightly whether a magnet has a net moment or is an antiferromagnet in 124 of 135, missed measured ordered moments by 0.4 μB on average, and gave an order to 9 of 22 that really have none. Its competing phases and elements may have used any of our builds. Put on one zero, their energies agreed within 0.13 meV per atom in nine of ten, but about one magnetic run in fifty ended in another state."}, "notes": ["The moments are spins alone, and a site's is that within a sphere whose radius is about 0.4 of its atom's shortest bond."], "caution": "Some of these results are doubtful; see the notes after them.", "structure": {"cell": {"a": 6.365, "c": 6.62}, "sites": [["Ag", "2c", "1/3", "2/3", 0], ["Cr", "2d", "1/3", "2/3", 0.5], ["Ti", "1b", 0, 0, 0.5], ["Se", "6k", 0.3323, 0, 0.2826]], "relaxed_in": "r²SCAN", "starting_structure": "a calculated one from the Alexandria database"}, "values": {"magnetic_order": "antiferromagnetic", "kind_of_order_is_decided_in_this_method": true, "net_moment_μB_per_formula_unit": 0.0, "site_moments_μB": {"Cr": [2.94, -2.94], "Ti": [0.04, -0.04], "Se": [0.06, -0.06]}, "list_of_orders": [{"order": "the ground state's order (spins opposed in none of the Cr–Cr pairs at 3.68 Å, all at 6.62 Å and none at 7.35 Å)", "energy_meV_per_magnetic_atom": -1.1}, {"order": "parallel spins", "energy_meV_per_magnetic_atom": 0}, {"order": "spins opposed in 1/3 of the Cr–Cr pairs at 3.68 Å, all at 6.62 Å and all at 7.35 Å", "energy_meV_per_magnetic_atom": 8.5}, {"order": "spins opposed in 1/3 of the Cr–Cr pairs at 3.68 Å, none at 6.62 Å and all at 7.35 Å", "energy_meV_per_magnetic_atom": 8.8}, {"order": "spins opposed in all of the Cr–Cr pairs at 3.68 Å, none at 6.62 Å and all at 7.35 Å", "energy_meV_per_magnetic_atom": 22}]}, "ground_state": {"method": "r²SCAN", "program": "dft", "energy_above_hull_meV_per_atom": 15}, "notes_on_the_results": {"notes": ["By their coarse meshes of k-points, the list's energies can be several meV off.", "The crystal's relaxation moved far from the starting structure.", "The crystal's relaxation began in space group C2/m with 11 atoms in the primitive cell, and ended within 0.03 Å of the higher symmetry of space group P-31m.", "Spins are parallel out to 6.37 Å, and opposed in all of the Cr–Cr pairs at 6.62 Å and in none at 7.35 Å. The spins form alternating (001) layers, 6.6 Å apart.", "This is the lowest state found from 15 collinear starts. The list's distances and energies, per Cr, are from rougher runs with fewer k-points, on the structure relaxed from parallel spins. With the two compared states relaxed and with the full k-points, this state lies 1.2 meV per Cr below parallel spins. The list leaves out further states, from +10.1 up.", "Without a U, the gap in r²SCAN of a compound with moments on an open d shell can be several times too narrow."]}}